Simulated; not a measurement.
{"formula": "Al2GeO", "space_group": "I-42d", "property": "Seebeck coefficient against doping and temperature", "of": {"carriers": "holes"}, "method": {"name": "Boltzmann equation at a constant relaxation time, on r²SCAN's bands with spin–orbit coupling", "program": "The DFT code and BoltzTraP2 26.3.1", "known_error": "In our tests on six undoped semimetals at 300 K, it had the wrong sign in four, and missed the measured coefficients by 9 to 177 μV/K. In later tests with the DFT code on ScAs and WSi₂, whose bands overlap by over 1 eV, it had the right signs, and missed their small coefficients by up to 7 μV/K. Our only test on a doped crystal whose bands overlap by over 0.1 eV in r²SCAN was Cu₃SbSe₄, which is really a semiconductor, and there it missed measured coefficients by up to 340 μV/K."}, "notes": ["BoltzTraP2 interpolated the bands from 675 k-points that symmetry leaves distinct, and misses further points near the edges by about 1 meV.", "Each mass is that of one parabolic band with as many holes and the same conductivity or Seebeck coefficient. Those are of the holes alone, and count the undoped crystal's own among them.", "The values without an axis are for grains of all orientations side by side.", "While one sign of carrier conducts, the coefficient depends on how the relaxation time changes with energy, and not on its length. The second set of values has scattering in proportion to the density of states, which in doped crystals missed measurements by more, nearly always falling short, and sometimes had the wrong sign. Among undoped semimetals it had the measured sign in CoSi, NbP, NbAs, TaAs and ScAs, but on r²SCAN's bands not in Fe₂VAl.", "Doping only moves the Fermi level in the static crystal's bands, which is crude at 10²¹ per cm³. Phonon drag and polarons are left out, and whether the crystal can be so doped or so heated isn't calculated."], "caution": "Some of these results are doubtful; see the notes after them.", "structure": {"cell": {"a": 4.888, "c": 10.532}, "sites": [["Al", "8d", 0.3388, 0.25, 0.125], ["Ge", "4a", 0, 0, 0], ["O", "4b", 0, 0, 0.5]], "relaxed_in": "r²SCAN", "starting_structure": "a guess, made by putting other elements into a known structure and scaling its cell"}, "values": {"net_doping_per_cm3": [1e+18, 1e+19, 1e+20, 1e+21], "seebeck_coefficient_microvolt_per_K": {"300 K": [11, 11, 14, 21], "600 K": [16, 16, 22, 40], "900 K": [18, 19, 26, 55]}, "seebeck_coefficient_with_scattering_by_density_of_states_microvolt_per_K": {"300 K": [-6, -5, -1, 7], "600 K": [-17, -17, -11, 10], "900 K": [-19, -19, -15, 6]}, "seebeck_coefficient_by_axis_microvolt_per_K": {"a": {"300 K": [14, 14, 17, 20], "600 K": [20, 21, 27, 39], "900 K": [21, 21, 29, 53]}, "c": {"300 K": [1, 1, 5, 23], "600 K": [2, 3, 9, 44], "900 K": [10, 11, 18, 61]}}, "conductivity_over_relaxation_time_1e18_per_ohm_m_s": {"300 K": [39, 40, 41, 70], "600 K": [42, 42, 43, 71], "900 K": [45, 45, 47, 71]}, "conductivity_over_relaxation_time_by_axis_1e18_per_ohm_m_s": {"a": {"300 K": [44, 44, 46, 81], "600 K": [46, 46, 48, 81], "900 K": [50, 50, 52, 81]}, "c": {"300 K": [31, 31, 31, 49], "600 K": [33, 33, 33, 50], "900 K": [36, 36, 36, 52]}}, "undoped_seebeck_coefficient_microvolt_per_K": {"300 K": 11, "600 K": 16, "900 K": 18}, "undoped_seebeck_coefficient_with_scattering_by_density_of_states_microvolt_per_K": {"300 K": -6, "600 K": -17, "900 K": -19}, "undoped_seebeck_coefficient_by_axis_microvolt_per_K": {"a": {"300 K": 14, "600 K": 20, "900 K": 20}, "c": {"300 K": 1, "600 K": 2, "900 K": 10}}, "undoped_conductivity_over_relaxation_time_1e18_per_ohm_m_s": {"300 K": 39, "600 K": 42, "900 K": 45}, "undoped_conductivity_over_relaxation_time_by_axis_1e18_per_ohm_m_s": {"a": {"300 K": 44, "600 K": 46, "900 K": 50}, "c": {"300 K": 31, "600 K": 33, "900 K": 36}}, "undoped_carriers_of_each_sign_per_cm3": {"300 K": 2e+20, "600 K": 2.3e+20, "900 K": 2.7e+20}, "fermi_level_below_the_valence_band_top_eV": {"300 K": [0.14, 0.14, 0.17, 0.37], "600 K": [0.13, 0.13, 0.16, 0.36], "900 K": [0.12, 0.12, 0.15, 0.35]}, "conductivity_mass_in_electron_masses": {"300 K": [0.36, 0.36, 0.36, 0.43], "600 K": [0.37, 0.37, 0.38, 0.44], "900 K": [0.39, 0.39, 0.4, 0.47]}, "seebeck_mass_in_electron_masses": {"300 K": [0.89, 0.89, 0.9, 0.95], "600 K": [0.91, 0.91, 0.91, 0.96], "900 K": [0.92, 0.92, 0.93, 0.97]}, "highest_power_factor_over_relaxation_time_1e10_W_per_m_K2_s": {"300 K": 3.1, "600 K": 12, "900 K": 22}, "doping_at_that_power_factor_per_cm3": {"300 K": 1e+21, "600 K": 1e+21, "900 K": 1e+21}, "seebeck_coefficient_at_that_power_factor_microvolt_per_K": {"300 K": 21, "600 K": 40, "900 K": 55}, "overlap_of_these_bands_eV": 0.48}, "ground_state": {"method": "r²SCAN", "program": "dft", "energy_above_hull_meV_per_atom": 376, "magnetic_order": "none"}, "notes_on_the_results": {"notes": ["The undoped crystal's own electrons and holes change the coefficient by 10 μV/K or more up to 10²⁰ per cm³ at 300 K, up to 10²¹ at 600 K and up to 10²¹ at 900 K, and the second set's often at heavier doping and lower temperature too. Those values hang on the overlap, and on giving electrons and holes the same relaxation time. r²SCAN can close a real gap. HSE06 gives these bands no gap.", "The bands have an overlap of 0.48 eV, against an overlap of 0.48 eV without spin–orbit coupling. A narrow gap or an overlap can change much with the method, and these results with it.", "Within 0.3 eV of their top, the valence bands have maxima at a point near k = (0.27, 0.27, 0) (4 valleys). Here k is in the reciprocal axes of the conventional cell. Valleys with a barrier of under 15 meV between them count as one.", "If the real crystal has a gap, even HSE06 may leave it too narrow or closed, since the structure was relaxed without one, which can move the bonds that set it.", "The undoped values hang on the overlap, and the coefficient above all on the assumption that electrons and holes have the same relaxation time. At 300, 600 and 900 K the two sets disagree even in its sign, so the bands alone don't settle it.", "The highest power factor is sought among the dopings of 10¹⁷ to 10²¹ per cm³ that give the coefficient the carriers' own sign, and leave the Fermi level within 0.5 eV of the overlap. At 300, 600 and 900 K it is still rising at one of those limits. At 300, 600 and 900 K its coefficient is under 100 μV/K in size, so the carriers' own conduction of heat would leave a poor thermoelectric.", "The remaining notes are on the crystal's structure and ground state.", "The crystal's relaxation moved far from the starting structure.", "The ground state's bands, in r²SCAN, touch or overlap only slightly, and that functional can close a real gap."]}, "run_times": {"this_property": ["r²SCAN+SOC single point with band energies, 4 runs (8 atoms, 400 k-points): from 10 s (bands at 38 k-points) to 25 s (bands at 255 k-points) on 16 vCPUs (AMD EPYC), summing to 71 s.", "BoltzTraP2, band interpolation and Boltzmann transport (8 atoms, 12 bands, 675 irreducible k-points): 30 s on 4 vCPUs (AMD EPYC).", "BoltzTraP2, band interpolation and search for valleys (8 atoms, 12 bands, 675 irreducible k-points): 21 s on 4 vCPUs (AMD EPYC).", "Together these used 22 vCPU-minutes."]}}